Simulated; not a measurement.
{"formula": "Mg3MnTe4", "space_group": "P-4m2", "property": "phonon spectrum", "method": {"name": "harmonic phonons by finite displacements in r²SCAN+rVV10", "program": "The DFT code for the forces and phonopy 4.13 for the dynamical matrices, with our own scripts for the force constants, their interpolation and the sums", "known_error": "In our tests of r²SCAN on magnetic insulators, mostly with a U, the highest optical frequency at Γ, without any longitudinal shift, was typically 1% from the measured one and at worst 35% (17 crystals), and the entropy, which lacks the spins' part, up to 22% too low (4). Those tests had phonopy's usual interpolation, and not this one, which hasn't been tested against measurement. It's least sure for the softest sound waves, which it can make too stiff or too soft, and so for the displacements, above all in layers, chains or molecules."}, "notes": ["The force constants are from frozen waves at 6 distinct wavevectors, on a superlattice that is at least 9 Å across. One further wave was calculated apart, and the interpolation doesn't use it.", "The LO–TO splitting is from Born charges and ε∞ found by perturbation theory with PBEsol+U, on the crystal as relaxed in PBEsol+U, with a U of 3.9 eV on Mn, so the longitudinal modes and the highest frequency are less sure than the rest.", "On a superlattice under 10 Å across the displacements may be off by 5% or more, since it has few of the long waves on which they rest.", "The sums over the modes are given whether or not the crystal survives to each temperature, and leave out anharmonicity, thermal expansion and the spins' part.", "An instability between the calculated wavevectors could be missed, as could a weak one to a uniform strain.", "The Debye temperature is that of a Debye spectrum with the same mean frequency, and can lie far from the usual one, which rests on the sound waves.", "The values leave out spin–orbit coupling.", "The remaining notes are on the crystal's structure and ground state.", "Without a U, the gap in r²SCAN+rVV10 of a compound with moments on an open d shell can be several times too narrow.", "With spin–orbit coupling a gap in r²SCAN+rVV10 is usually too narrow, so it needn't be nearer the real one than the gap without.", "r²SCAN+rVV10 can choose the wrong magnetic order, or give one to a crystal that really has none."], "values": {"has_imaginary_modes": false, "highest_frequency_cm-1": 293, "optical_frequencies_at_gamma_cm-1": [42, 42, 45, 45, 54, 54, 84, 86, 123, 186, 186, 193, 234, 234, 236, 236, 241, 241, 255, 290, 291], "frequencies_at_zone_boundary_cm-1": {"Z": [25, 25, 26, 26, 44, 46, 51, 51, 53, 53, 113, 113, 186, 186, 199, 234, 234, 237, 237, 241, 241, 290, 291, 293], "X": [38, 38, 38, 39, 43, 44, 67, 68, 103, 105, 118, 120, 186, 187, 188, 238, 239, 240, 242, 242, 252, 258, 272, 273], "R": [39, 40, 41, 43, 51, 52, 54, 55, 110, 112, 113, 114, 187, 187, 188, 238, 239, 239, 242, 242, 252, 259, 272, 272], "M": [53, 54, 54, 54, 67, 68, 71, 71, 116, 118, 123, 126, 181, 186, 186, 236, 236, 237, 237, 237, 251, 251, 277, 277], "A": [57, 60, 60, 61, 61, 63, 65, 65, 120, 120, 120, 124, 181, 186, 186, 236, 236, 236, 237, 237, 254, 254, 274, 274]}, "dispersion_cm-1": {"(ζ, 0, 0)": {"ζ = 0": [0, 0, 0, 42, 42, 45, 45, 54, 54, 84, 86, 123, 186, 190, 193, 234, 234, 237, 237, 241, 255, 277, 291, 291], "ζ = 1/8*": [14, 22, 34, 42, 44, 44, 47, 54, 61, 90, 92, 122, 186, 190, 192, 235, 236, 237, 239, 241, 255, 274, 286, 286], "ζ = 1/4*": [26, 40, 41, 42, 43, 45, 52, 64, 72, 103, 105, 118, 187, 187, 192, 236, 238, 240, 240, 243, 255, 266, 278, 278], "ζ = 3/8*": [36, 39, 40, 40, 41, 49, 56, 74, 88, 113, 115, 116, 185, 187, 190, 237, 239, 240, 242, 243, 255, 258, 273, 274], "ζ = 1/2": [38, 38, 38, 39, 43, 44, 67, 68, 103, 105, 118, 120, 186, 187, 188, 238, 239, 240, 242, 242, 252, 258, 272, 273]}, "(ζ, ζ, 0)": {"ζ = 0": [0, 0, 0, 42, 42, 45, 45, 54, 54, 84, 86, 123, 186, 190, 193, 234, 234, 237, 237, 241, 255, 277, 291, 291], "ζ = 1/8": [26, 26, 41, 43, 45, 52, 55, 61, 63, 90, 92, 120, 185, 190, 191, 235, 237, 238, 239, 241, 252, 274, 279, 283], "ζ = 1/4*": [38, 39, 40, 43, 64, 68, 72, 73, 87, 104, 107, 117, 182, 188, 190, 235, 236, 244, 245, 248, 252, 257, 267, 276], "ζ = 3/8*": [48, 53, 53, 53, 59, 61, 76, 78, 112, 114, 116, 121, 180, 187, 187, 234, 236, 241, 242, 244, 250, 252, 270, 276], "ζ = 1/2": [53, 54, 54, 54, 67, 68, 71, 71, 116, 118, 123, 126, 181, 186, 186, 236, 236, 237, 237, 237, 251, 251, 277, 277]}, "(0, 0, ζ)": {"ζ = 0": [0, 0, 0, 42, 42, 45, 45, 54, 54, 84, 86, 123, 186, 186, 200, 234, 234, 237, 237, 241, 241, 288, 291, 291], "ζ = 1/8*": [7, 7, 11, 40, 40, 47, 47, 54, 54, 76, 93, 123, 186, 186, 200, 234, 234, 237, 237, 241, 241, 289, 290, 292], "ζ = 1/4*": [13, 13, 23, 36, 36, 49, 49, 54, 54, 66, 101, 121, 186, 186, 199, 234, 234, 237, 237, 241, 241, 289, 290, 292], "ζ = 3/8*": [20, 20, 31, 31, 34, 50, 50, 53, 53, 56, 107, 118, 186, 186, 199, 234, 234, 237, 237, 241, 241, 290, 291, 293], "ζ = 1/2": [25, 25, 26, 26, 44, 46, 51, 51, 53, 53, 113, 113, 186, 186, 199, 234, 234, 237, 237, 241, 241, 290, 291, 293]}}, "density_of_states": {"bin_width_cm-1": 20, "percent_of_modes": [1, 6, 18, 10, 2, 12, 1, 0, 0, 12, 0, 11, 17, 9, 1]}, "mean_frequency_cm-1": 152, "mean_frequency_by_element_cm-1": {"Mg": 229, "Mn": 154, "Te": 95}, "debye_temperature_of_the_mean_frequency_K": 292, "widest_gap_cm-1": 54, "branch_groups": [{"branches": 12, "range_cm-1": [0, 126], "kinetic_energy_percent": {"Te": 85}}, {"branches": 3, "range_cm-1": [180, 200], "kinetic_energy_percent": {"Mn": 72, "Te": 27}}, {"branches": 9, "range_cm-1": [234, 293], "kinetic_energy_percent": {"Mg": 88, "Te": 11}}], "zero_point_energy_meV_per_atom": 28.3, "vibrational_free_energy_meV_per_atom": {"50 K": 27, "100 K": 21, "200 K": -4, "298 K": -39, "600 K": -190, "1000 K": -451}, "vibrational_entropy_J_per_K_mol_atoms": {"50 K": 7.3, "100 K": 16.3, "200 K": 29.9, "298 K": 39.0, "600 K": 55.9, "1000 K": 68.6}, "isochoric_heat_capacity_J_per_K_mol_atoms": {"50 K": 9.7, "100 K": 16.6, "200 K": 22.0, "298 K": 23.5, "600 K": 24.6, "1000 K": 24.8}, "isochoric_specific_heat_at_298_K_J_per_g_K": 0.295, "mean_on_site_force_constant_N_per_m": {"Mg": 81, "Mn": 88, "Te": 96}, "rms_displacement_along_one_axis_at_298_K_Å": {"Mg": 0.147, "Mn": 0.145, "Te": 0.136}, "rms_displacement_along_one_axis_at_0_K_Å": {"Mg": 0.064, "Mn": 0.054, "Te": 0.045}, "rms_displacement_by_axis_at_298_K_Å": {"Mg": {"c": 0.152, "perpendicular to c": 0.145}, "Mn": {"c": 0.148, "perpendicular to c": 0.143}, "Te": {"c": 0.141, "perpendicular to c": 0.133}}}, "structure": {"cell": {"a": 4.525, "c": 12.804}, "sites": [["Mg", "1a", 0, 0, 0], ["Mg", "2f", 0.5, 0.5, 0.2535], ["Mn", "1d", 0, 0, 0.5], ["Te", "2g", 0, 0.5, 0.1268], ["Te", "2g", 0, 0.5, 0.6194]], "relaxed_in": "r²SCAN+rVV10", "starting_structure": "a calculated one from the Materials Project"}, "ground_state": {"method": "r²SCAN+rVV10", "program": "dft", "energy_above_hull_meV_per_atom": 10, "magnetic_order": "antiferromagnetic"}, "notes_on_the_results": {"notes": ["For the interpolation, each force constant, apart from the dipoles' part, which is summed by Ewald's method, is shared among its pair's periodic images, with weights that fall as the seventh power of their distance, and the shares are then adjusted to meet Born and Huang's conditions of rotational invariance and zero stress. That leaves the modes at the superlattice's own wavevectors as they were calculated.", "Calculated apart, the lowest mode is 26 cm⁻¹ at q = (1/8, 1/8, 0), where the interpolation gives 23. Wavevectors q are in the reciprocal axes of the conventional cell.", "The optical frequencies at Γ are without the shift of the longitudinal modes, which takes none above the highest.", "The zone's boundary is listed only where a wave doubles the cell. The softest mode there has 76% of its kinetic energy on Te and 17% on Mn, and moves the atoms mostly perpendicular to c. Mn moves furthest.", "The forces are those of its calculated antiferromagnetic order at 0 K.", "The dispersion's lines are in the reciprocal axes of the conventional cell, and run from Γ up to the wave that doubles the primitive cell. A point with * is interpolated, which is least sure for the lowest branches, and can make a real mode imaginary, or an imaginary one real. At ζ = 0 the longitudinal modes have their shift for that direction. On a superlattice under 10 Å across, a low mode with * can be off by half or more, as one was in our test of HfVGe."]}, "run_times": {"this_property": ["r²SCAN+rVV10 single point, 46 runs (spin-polarised): from 19 s (16 atoms, 64 k-points) to 3.4 min (128 atoms, 6 k-points) on 16 vCPUs (AMD EPYC), summing to 52 min.", "PBEsol+U single point, 2 runs (16 atoms, spin-polarised): 18 s (25 k-points) and 28 s (64 k-points) on 4 vCPUs (AMD EPYC).", "PBEsol+U relaxation (16 atoms, 25 k-points, spin-polarised, 4 steps): 27 s on 4 vCPUs (AMD EPYC).", "PBEsol+U single point with band energies (16 atoms, 64 k-points, bands at 26 k-points, spin-polarised): 19 s on 16 vCPUs (AMD EPYC).", "PBEsol+U single point with band energies (16 atoms, 64 k-points, bands at 3 k-points, spin-polarised): 38 s on 4 vCPUs (AMD EPYC).", "PBEsol+U DFPT permittivity and Born charges with their ground state (16 atoms, 36 k-points, further k-points of its own for the field's response, spin-polarised): 58 s on 16 vCPUs (AMD EPYC).", "phonopy, phonon spectrum and thermal properties from given force constants (8 atoms): 2 s on 4 vCPUs (AMD EPYC).", "phonopy, phonon spectrum and thermal properties from given force constants (8 atoms): 3 s on 1 vCPU (Intel Xeon).", "phonopy, phonon density of states from given force constants (8 atoms): 1 s on 1 vCPU (Intel Xeon).", "phonopy, phonon dispersion from given force constants (8 atoms): 1 s on 1 vCPU (Intel Xeon).", "Together these used 14 vCPU-hours."]}}